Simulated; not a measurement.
{"material": "amorphous Si₅₀B₃₁Ti₁₉ oxide", "family": "silicate glasses and oxynitrides", "design": {"base": "Si", "second": "B", "second_percent": 31, "third": "Ti", "third_percent": 19, "fourth": null, "fourth_percent": 0, "nitrogen": 0}, "nominal_atomic_percent": {"B": 10.9, "O": 64.85, "Si": 17.57, "Ti": 6.68}, "method": "The learned potential PET-MAD-S 1.6 cooled 6 melts of about 99 atoms (starting temperature 4300 to 4500 K) at 120 K/ps, with its pressure corrected to DFT's, to 45% of their starting temperature, and then to 300 K in a few ps. r²SCAN+rVV10 then relaxed each glass's atoms and volume at 0 K. Springs kept the hot anions from pairing. So fast a quench leaves more disorder than a real glass has, and the composition may really crystallise or unmix. VASP then calculated the cells in r²SCAN+rVV10 at one k-point, without spin. A cell counts as relaxed if no force is over 0.15 eV/Å. A learned potential proposes how the ions follow a strain or a field, and directions in which it slides are pinned. That can leave one cell's modulus a fifth too high. The moduli are Voigt's averages, an upper bound. Neighbours are counted within 1.32 times the cation's usual distance to its three nearest anions, and their means are over the cations. The mean bond length averages each kind of bond's median. The formation energy is from the elements' crystals and molecules, whose runs had their own cutoff and k-meshes, with no correction. The electrons' responses are plain r²SCAN's. The spectrum is of independent electrons on a finer mesh, with the empty bands raised by HSE06's shift. Tauc's line is fitted where α is 30,000 to 200,000 per cm, and no gap is given where it ends well below the cells' lowest transitions. The index is at 633 nm, from ε∞ in a finite field, with that spectrum's dispersion.", "check_against_measurements": {"summary": "Against measurements on dense films and bulk glasses of oxides and oxynitrides, this method's mean error, and its root-mean-square error in a change, were: density 1% low and 5% (45 cases); Young's modulus 18% low and 21% (29 cases); index 1% high and 3% (34 cases); dielectric constant κ 3% low and 37% (76 cases); Tauc gap 13% low and 23% (31 cases, and 1 with no value). Over amorphous materials of all sorts, they were 1% high and 2% for 50 bond lengths, and 1% high and 13% for 53 coordination numbers. No formation energy or thermal conductivity was compared.", "properties": {"density": {"bar": "met", "least_change_taken_as_resolved": "12%"}, "Young's modulus": {"bar": "missed, with an error in a change of 21% (23% among films), against a bar of 11% and 64% for predicting no change", "least_change_taken_as_resolved": "26%"}, "refractive index": {"bar": "missed, with an error in a change of 4.1% among films, against a bar of 3.5% and 19% for predicting no change", "least_change_taken_as_resolved": "7%"}, "dielectric constant κ": {"bar": "missed, with an error in a change of 37% (45% among films), against a bar of 15% and 90% for predicting no change", "least_change_taken_as_resolved": "57%"}, "Tauc gap": {"bar": "missed, with an error in a change of 23%, against a bar of 9% and 39% for predicting no change", "least_change_taken_as_resolved": "26%"}, "mean bond length": {"bar": "missed, with an error in a change of 2.7% among films, against a bar of 2% and 22% for predicting no change", "least_change_taken_as_resolved": "4%"}, "mean coordination number": {"bar": "missed, with an error in a change of 13% (15% among films), against a bar of 10% and 69% for predicting no change", "least_change_taken_as_resolved": "17%"}}}, "density_g_per_cm3": {"mean": 2.369, "standard_error": 0.031, "cells": 6}, "youngs_modulus_gpa": {"mean": 48.69, "standard_error": 2.884, "cells": 6}, "refractive_index": {"mean": 1.594, "standard_error": 0.007, "cells": 4}, "static_dielectric_constant": {"mean": 4.877, "standard_error": 0.139, "cells": 4}, "tauc_gap_ev": {"mean": 5.065, "standard_error": 0.128, "cells": 4}, "mean_coordination": {"mean": 3.812, "standard_error": 0.031, "cells": 6}, "mean_bond_length_angstrom": {"mean": 1.607, "standard_error": 0.004, "cells": 6}, "formation_energy_ev_per_atom": {"mean": -2.892, "standard_error": 0.002, "cells": 6}, "reuss_lower_bound_on_youngs_modulus_gpa": 40.116, "neighbours": {"B": {"O": {"number": 3.016, "median_distance_angstrom": 1.369}}, "O": {"B": {"number": 0.503, "median_distance_angstrom": 1.369}, "Si": {"number": 1.083, "median_distance_angstrom": 1.62}, "Ti": {"number": 0.479, "median_distance_angstrom": 1.826}}, "Si": {"O": {"number": 4.0, "median_distance_angstrom": 1.62}}, "Ti": {"O": {"number": 4.6, "median_distance_angstrom": 1.826}}}, "spectrum": {"note": "Near and below the gap it includes the defect states that so fast a quench leaves.", "photon_energy_ev": [4.1, 4.6, 5.1, 5.6, 6.1, 6.6, 7.1, 7.6, 8.1], "epsilon_2": [0.0, 0.0, 0.02, 0.322, 0.978, 1.337, 1.287, 1.345, 1.338]}, "notes_on_the_results": {"remarks": ["HSE06's highest filled and lowest empty levels at Γ, which may be a defect's, lie 5.69, 5.29, 4.83, 4.97 eV apart in the cells. It puts the six levels on each side of the gap 1.36 eV further apart, on average, than r²SCAN does.", "Tauc's line is fitted to the cells' mean r²SCAN spectrum of independent electrons, raised by that much, where α is 30,000 to 200,000 cm⁻¹. α first reaches 10,000 cm⁻¹ at 5.35 eV and 100,000 cm⁻¹ at 5.90 eV.", "The cells' own indices are 1.594, 1.592, 1.611, 1.579, and those cells' mean density is 2.337 g/cm³."]}, "run_times": ["melt and quench on the learned potential PET-MAD-S 1.6 (with VASP's single points, to correct its pressure), 6 runs (97 to 102 atoms): 6,799 to 8,040 s each on 4 vCPUs (AMD EPYC).", "r²SCAN+rVV10 relaxation in VASP, 6 runs (97 to 102 atoms): 301 to 1,239 s each on 16 vCPUs (AMD EPYC, Intel Xeon).", "r²SCAN response to a field in VASP, 4 runs (97 to 102 atoms): 1,457 to 2,312 s each on 16 vCPUs (AMD EPYC).", "r²SCAN response to a field in VASP (again, by damped steps, as the Born charges had missed their sum rule), 4 runs (97 to 102 atoms): 1,161 to 2,677 s each on 16 vCPUs (AMD EPYC, Intel Xeon).", "r²SCAN+rVV10 force constants in VASP, 4 runs (97 to 102 atoms): 690 to 993 s each on 16 vCPUs (AMD EPYC, Intel Xeon).", "r²SCAN+rVV10 elastic constants in VASP, 6 runs (97 to 102 atoms): 778 to 1,354 s each on 16 vCPUs (AMD EPYC, Intel Xeon).", "HSE06 levels in VASP, 4 runs (97 to 102 atoms): 119 to 219 s each on 16 vCPUs (AMD EPYC).", "r²SCAN optical spectrum in VASP, 4 runs (97 to 102 atoms): 355 to 735 s each on 16 vCPUs (AMD EPYC, Intel Xeon)."]}